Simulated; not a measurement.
{"formula": "Mo2(PO4)(P2O7)", "space_group": "C2", "property": "band gap and magnetic moments under pressure", "method": {"name": "r²SCAN+U (U = 2.7 eV on Mo), from cells of slightly less and more volume with the shape and atoms relaxed, at 0 K", "program": "dft", "known_error": "In our tests of r²SCAN on nine mostly stiff crystals without moments, the gap's dE/d ln V was on average 1.0 eV from the measured one and its dE/dP 7 meV per GPa, though a soft crystal's error per GPa can be many times that, and those tests say nothing of a magnet's slopes."}, "notes": ["The remaining notes are on the crystal's structure and ground state.", "The gap in r²SCAN+U may be too narrow, but a U on Mo or W can also open a gap in a crystal that is really a metal.", "r²SCAN+U can choose the wrong magnetic order, or give one to a crystal that really has none."], "caution": "Some of these results are doubtful; see the notes after them.", "values": {"gap_slope_with_pressure_meV_per_GPa": -4.5, "gap_slope_with_log_volume_eV": 0.34, "least_direct_gap_slope_with_log_volume_eV": 0.32, "log_moment_slope_with_log_volume": 0.13, "hydrostatic_bulk_modulus_GPa": 76.4}, "structure": {"cell": {"a": 11.88, "b": 8.754, "c": 9.089, "beta": 113.79}, "sites": [["Mo", "4c", 0.1223, 0, 0.2877], ["Mo", "4c", 0.1283, 0.5206, 0.7887], ["P", "2a", 0, 0.7222, 0], ["P", "2b", 0, 0.8007, 0.5], ["P", "4c", 0.1077, 0.3246, 0.4596], ["P", "4c", 0.1085, 0.2012, 0.9653], ["O", "2a", 0, 0.2792, 0], ["O", "2b", 0, 0.2496, 0.5], ["O", "4c", 0.0498, 0.0934, 0.8242], ["O", "4c", 0.0498, 0.4322, 0.3206], ["O", "4c", 0.0757, 0.8259, 0.1448], ["O", "4c", 0.0804, 0.7106, 0.6449], ["O", "4c", 0.0866, 0.9056, 0.4543], ["O", "4c", 0.0904, 0.6268, 0.9619], ["O", "4c", 0.1765, 0.1928, 0.4256], ["O", "4c", 0.1824, 0.1082, 0.1214], ["O", "4c", 0.1845, 0.3253, 0.9399], ["O", "4c", 0.1911, 0.409, 0.6151]], "relaxed_in": "r²SCAN+U (U = 2.7 eV on Mo)", "starting_structure": "a calculated one from the Materials Project"}, "ground_state": {"method": "r²SCAN+U", "program": "dft", "energy_above_hull_meV_per_atom": 20, "band_gap_eV": 1.13, "magnetic_order": "antiferromagnetic"}, "notes_on_the_results": {"notes": ["With 2% less and more volume (steps of 0.02 in ln V), and the shape and atoms relaxed, in the same magnetic order, the pressure changes by +1.54 and −1.51 GPa, which is a bulk modulus of 76.4 GPa. Each 1% of volume changes a by 0.51%, b by 0.12% and c by 0.35%, and the angles too.", "The r²SCAN+U gap changes by −7 meV when squeezed and by +7 meV when stretched, so dE/d ln V is 0.34 eV and dE/dP is −4.5 meV per GPa.", "The least direct gap changes by −7 meV when squeezed and by +6 meV when stretched, so its dE/d ln V is 0.32 eV and its dE/dP is −4.2 meV per GPa.", "The integral of the spin density's size, which is 0.32 μB per atom, changes by −0.25% when squeezed and by +0.28% when stretched, so d ln m/d ln V is 0.13.", "A slope of under 1 eV in the volume is within the method's error, so even its sign is unsure.", "The remaining notes are on the crystal's structure and ground state.", "A U works against bonds between atoms of Mo or W, and favours moments in their place. In this crystal, atoms of Mo or W have moments, and their polyhedra share edges or faces. Not all such neighbours really bond. But if these do, their moments, their couplings and the gap may be false, and a form with shorter bonds may be more stable. An oxide may also seem much more stable than it is: of 36 with such moments, the U lowered the energy above the hull in 28, and by over 100 meV per atom in 11."]}, "run_times": {"this_property": ["r²SCAN+U relaxation in a fixed cell, 7 runs (64 atoms, 50 k-points, spin-polarised): from 3.4 min (5 steps) to 9.4 min (9 steps) on 16 vCPUs (AMD EPYC), summing to 49 min.", "r²SCAN+U single point with band energies, 3 runs (64 atoms, 50 k-points, bands at 30 k-points, spin-polarised): 1.7 to 1.8 min each on 16 vCPUs (AMD EPYC), summing to 5.2 min.", "Together these used 15 vCPU-hours."]}}